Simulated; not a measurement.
{"formula": "V3InC2", "space_group": "P6_3/mmc", "property": "magnetic ground state among collinear orders", "method": {"name": "r²SCAN", "program": "dft", "known_error": "On metals of V to Ni other than oxides and halides in our tests, it told rightly whether a magnet has a net moment or is an antiferromagnet in 82 of 96, made strong magnets' net moments 14% too large on average, and gave moments to 13 of 22 that have no magnetic order. Its competing phases and elements may have used any of our builds. Put on one zero, their energies agreed within 0.13 meV per atom in nine of ten, but about one magnetic run in fifty ended in another state."}, "notes": ["The moments are spins alone, and a site's is that within a sphere whose radius is about 0.4 of its atom's shortest bond.", "A label such as V1 counts that element's sites, in the structure's order.", "Plain r²SCAN's moments in the antiferromagnetic metals that we tested were about right where the measured ones are large, but 1 to 2 μB too high where those are about 2 μB or less. Plain r²SCAN also gives moments, small or large, to many metals that have no magnetic order."], "caution": "Some of these results are doubtful; see the notes after them.", "values": {"magnetic_order": "antiferromagnetic", "kind_of_order_is_decided_in_this_method": false, "net_moment_μB_per_formula_unit": 0.0, "site_moments_μB": {"V1": [0.08, -0.08], "V2": [0.29, -0.29]}, "list_of_orders": [{"order": "the ground state's order (spins opposed in 2/3 of the V2–V2 pairs at 2.98 Å)", "energy_meV_per_magnetic_atom": -2.4}, {"order": "no moments", "energy_meV_per_magnetic_atom": 0}]}, "structure": {"cell": {"a": 2.977, "c": 18.398}, "sites": [["V", "2a", 0, 0, 0], ["V", "4f", "1/3", "2/3", 0.1218], ["In", "2b", 0, 0, 0.25], ["C", "4f", "1/3", "2/3", 0.5669]], "relaxed_in": "r²SCAN", "starting_structure": "a calculated one from the Open Quantum Materials Database"}, "ground_state": {"method": "r²SCAN", "program": "dft", "energy_above_hull_meV_per_atom": 17}, "notes_on_the_results": {"notes": ["By their coarse meshes of k-points, the list's energies can be several meV off.", "The magnetic order is undecided, since the lowest states are too close to rank with confidence. The values are for one of them. Spins are opposed in 2/3 of the V2–V2 pairs at 2.98 Å. The spins form alternating (110) layers, 1.5 Å apart. DFT often gives a metal weak moments that the real one lacks, so this one's may not be real.", "This is the lowest state found from ten collinear starts. The list's distances and energies, per magnetic atom, are from rougher runs with fewer k-points, on the structure relaxed from parallel spins. With the two compared states relaxed and with the full k-points, this state lies 1.8 meV per magnetic atom below the state without moments. The atoms that count as magnetic here are 2/3 of the V."]}}